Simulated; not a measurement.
{"formula": "Ac3NbO6Cl3", "space_group": "P2_1/m", "property": "relaxed structure and formation energy", "method": {"name": "r²SCAN", "program": "dft", "known_error": "On oxides and halides in our tests, it missed measured formation enthalpies by 0.07 eV per atom and volumes by 1% on average."}, "notes": ["A learned potential took the relaxation's first steps, and DFT finished it. No distortion of lower symmetry was looked for, except any that an order of spins or orbitals brings, so the crystal may be unstable against one.", "The values with spin–orbit coupling rest on a further run, with no atom moved and the spins started along c. All the others leave it out.", "The hull is built from a list of measured and predicted phases of these elements, in the same method. Most of those were relaxed by a learned potential and then loosely by DFT, which in a few left the potential's cell as it was.", "In our tests the cohesive energies of 22 transition metals missed by 0.4 eV per atom on average, and a compound carries its elements' errors in proportion.", "A label such as Ac1 counts that element's sites, in the structure's order.", "The formation energy is relative to fcc Ac, bcc Nb, O₂ molecules and Cl₂ molecules.", "Actinium has no stable isotope, so this crystal is radioactive.", "Where the moments lie on non-metals, the gap in r²SCAN can be far narrower than a hybrid functional's.", "r²SCAN can choose the wrong magnetic order, or give one to a crystal that really has none."], "caution": "Some of these results are doubtful; see the notes after them.", "values": {"formation_energy_eV_per_atom": -3.229, "energy_above_hull_meV_per_atom": 21, "cohesive_energy_eV_per_atom": 6.15, "band_gap_eV": 0.59, "gap_is_direct": false, "least_direct_gap_eV": 0.86, "density_g_per_cm3": 6.98, "volume_Å3_per_atom": 17.87, "magnetic_order": "ferromagnetic", "kind_of_order_is_decided_in_this_method": false, "net_moment_μB_per_formula_unit": 1.0, "formation_energy_with_spin_orbit_eV_per_atom": -3.224, "band_gap_with_spin_orbit_eV": 0.59, "dimensions_of_bonding": 3, "is_polar": false, "nearest_neighbours_Å": {"Nb–O": 1.97, "Ac–O": 2.51, "Ac–Cl": 3.01}, "neighbours": {"Ac1 and Ac2": "6 O at 2.51 to 2.75 Å and 4 Cl at 3.01 to 3.25 Å", "Ac3": "6 O (2 at 2.52, 2 at 2.55 and 2 at 2.99 Å) and 4 Cl (1 at 3.13, 1 at 3.15 and 2 at 3.16 Å)", "Nb": "6 O (2 at 1.97, 2 at 1.98 and 2 at 2.02 Å) [NbO₆ trigonal prism]", "O1, O2 and O3": "1 Nb at 1.97 to 2.02 Å and 3 Ac at 2.51 to 2.99 Å", "Cl1 and Cl2": "4 Ac at 3.10 to 3.25 Å", "Cl3": "4 Ac (1 at 3.01, 1 at 3.13 and 2 at 3.14 Å)"}, "shortest_distances_of_other_pairs_Å": {"Ac–Nb": 3.67}, "lowest_mixture_of_other_formulas": [{"formula": "AcOCl", "space_group": "P4/nmm", "share_of_atoms": 0.346, "formation_energy_eV_per_atom": -3.519, "structure_is_from": "the Materials Project"}, {"formula": "AcNbO4", "space_group": "I4_1/a", "share_of_atoms": 0.346, "formation_energy_eV_per_atom": -3.424, "structure_is_by_analogy": true}, {"formula": "Ac3NbO4Cl6", "space_group": "P6_3", "share_of_atoms": 0.269, "formation_energy_eV_per_atom": -3.14, "structure_is_by_analogy": true}, {"formula": "O2", "space_group": "C2/m", "share_of_atoms": 0.038, "formation_energy_eV_per_atom": -0.028, "structure_is_from": "the Materials Project"}], "energy_above_that_mixture_meV_per_atom": 21}, "structure": {"cell": {"a": 9.79, "b": 5.571, "c": 9.802, "beta": 119.66}, "sites": [["Ac", "2e", 0.0957, 0.25, 0.4104], ["Ac", "2e", 0.6025, 0.25, 0.2005], ["Ac", "2e", 0.8255, 0.25, 0.9037], ["Nb", "2e", 0.1553, 0.25, 0.8216], ["O", "4f", 0.0255, 0.0171, 0.8608], ["O", "4f", 0.1365, 0.0164, 0.662], ["O", "4f", 0.3415, 0.05, 0.9721], ["Cl", "2e", 0.3105, 0.25, 0.2584], ["Cl", "2e", 0.4564, 0.25, 0.6987], ["Cl", "2e", 0.7411, 0.25, 0.5516]], "relaxed_in": "r²SCAN", "before_relaxation": {"source": "a guess, made by putting other elements into another crystal's structure, and relaxing or resizing it with learned potentials", "space_group": "P6_3/m", "cell": {"a": 9.684, "c": 5.584}, "sites": [["Ac", "6h", 0.4132, 0.0907, 0.25], ["Nb", "2c", "1/3", "2/3", 0.25], ["O", "12i", 0.162, 0.5244, 0.0218], ["Cl", "6h", 0.0479, 0.8073, 0.25]]}}, "notes_on_the_results": {"notes": ["A rougher run with slight opposed spins ended close enough in energy to parallel spins that those may not be the lowest, so the kind of order isn't decided.", "The crystal's relaxation began in space group P6_3/m with 26 atoms in the primitive cell, and didn't keep that symmetry.", "Through its 6 O and 4 Cl, each Ac shares faces with 4 Ac, edges with 4 Ac and 3 Nb, and corners with 4 Ac. Through its 6 O, Nb shares edges with 9 Ac.", "Another structure of this formula, one built by analogy with a form of Ce₃TaO₆Cl₃, in space group P6_3/m, lies 8 meV per atom above the crystal.", "The band gap is indirect, from the zone-boundary point k = (0.5, 0, −0.5) to the zone-boundary point k = (0, 0.5, 0). Both edges of the gap belong to the minority spin. The least direct gap within one spin lies at a point near k = (0, 0.44, 0). Here k is in the reciprocal axes of the conventional cell."]}, "run_times": {"relaxation_and_ground_state": ["The learned potential PET-MAD, first guess at the structure, which DFT may not use (26 atoms): 12 s on 4 vCPUs (Intel Xeon).", "r²SCAN single point, 2 runs (26 atoms): 46 s (54 k-points, light settings) and 97 s (36 k-points, spin-polarised) on 4 vCPUs (Intel Xeon).", "r²SCAN single point, 39 runs (spin-polarised): from 26 s (26 atoms, 54 k-points, light settings) to 36 min (52 atoms, 48 k-points, light settings) on 16 vCPUs, summing to 2.8 h.", "r²SCAN relaxation, 2 runs (26 atoms, spin-polarised): 7.9 min (112 k-points, 8 steps) and 93 min (324 k-points, 29 steps) on 16 vCPUs.", "r²SCAN single point with band energies, 4 runs (26 atoms, spin-polarised): from 1.9 min (32 k-points, bands at 17 k-points) to 12 min (324 k-points, bands at 41 k-points) on 16 vCPUs, summing to 30 min.", "r²SCAN+SOC single point with band energies (26 atoms, 32 k-points, bands at 17 k-points): 12 min on 16 vCPUs (Intel Xeon).", "Together these used 83 vCPU-hours."]}}